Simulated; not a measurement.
{"formula": "ZrCo4Al", "space_group": "F-43m", "property": "orbital make-up of the electronic states", "method": {"name": "r²SCAN, with Löwdin's projections of the states", "program": "our DFT code", "known_error": "In our tests on 61 crystals, our DFT code and VASP agreed within 0.05 eV on a centre and 1 point on a share nine times in ten, but another choice of orbitals often changes a share by 10 to 60% of itself, and typically moves a centre by 0.1 eV, or by 0.3 for an early metal's d and 0.7 for a metal's p."}, "notes": ["Our DFT code projects the states on free atoms' orbitals, made orthogonal by Löwdin's method, and our own script averages over energy, so counts and shares are approximate.", "A shell's centre is the mean energy of the middle 80% of its filled states, over all its element's atoms, and its marks are the means around their 10% and 90% points. Its count includes its share of the bonds, so a formally empty shell has one too.", "Energies are from the Fermi level, and states are counted down to −12 eV, or −17 for Zr 4d and Al 3p. A shell may have gaps between its marks, so its centre is a mean and needn't be a level. Weight in a distant band can pull a mark far out, and the centre too.", "Densities of states are of both spins, and are converged to about 5%, except beside narrow peaks and in dips. Those at the Fermi level are averaged over about 0.1 eV, so beside a steep edge they take in its tail.", "The rest of the states lies in shells that aren't named, such as most elements' outer s, or in no orbital, as between the atoms. Most metals' empty p shells aren't projected on, so their neighbours' counts and shares take in part of that weight.", "The remaining notes are on the crystal's structure and ground state.", "r²SCAN puts the magnetic metals Cr, Fe and Co too low in energy beside many of their compounds, so one that has been made can seem unstable, most of all where that element is among its competing phases.", "r²SCAN can give a metal moments that are too large, or that the real one lacks, and can choose the wrong order."], "structure": {"cell": {"a": 6.787}, "sites": [["Zr", "4a", 0, 0, 0], ["Co", "16e", 0.6252, 0.6252, 0.6252], ["Al", "4c", 0.25, 0.25, 0.25]], "relaxed_in": "r²SCAN", "starting_structure": "a calculated one from the Materials Project"}, "values": {"filled_shells": {"Zr 4d": {"electrons_per_atom": 3.3, "centre_eV": -2.92, "lower_mark_eV": -5.6, "upper_mark_eV": -0.8}, "Co 3d": {"electrons_per_atom": 7.8, "centre_eV": -2.66, "lower_mark_eV": -4.5, "upper_mark_eV": -0.8}, "Al 3p": {"electrons_per_atom": 2.5, "centre_eV": -3.71, "lower_mark_eV": -6.2, "upper_mark_eV": -0.9}}, "states_at_the_fermi_level_per_eV_per_atom": 1.18, "mean_states_per_eV_per_atom_in_ranges_from_the_fermi_level": {"−1.5 to 0 eV": 0.84, "−0.3 to 0 eV": 1.02, "0 to 0.3 eV": 1.04, "0 to 1.5 eV": 0.9}, "shares_at_the_fermi_level_percent": {"Co 3d": 78, "Zr 4d": 8, "Al 3p": 6, "the rest": 7}, "states_at_the_fermi_level_per_eV_per_atom_of_its_element": {"Zr 4d": 0.56, "Co 3d": 1.39, "Al 3p": 0.45}}, "ground_state": {"method": "r²SCAN", "program": "our DFT code", "energy_above_hull_meV_per_atom": 79, "magnetic_order": "ferromagnetic"}, "notes_on_the_results": {"notes": ["Within 1.5 eV of the Fermi level the density of states, per eV and atom and averaged over about 0.1 eV, is highest (1.24) at +0.05 eV. It stays above half of that from −0.53 to +0.33 eV. Within 1.5 eV of the Fermi level it is lowest (0.55) at +0.40 eV."]}, "run_times": {"this_property": ["Our DFT code, r²SCAN single point with density of states (6 atoms, 9×9×9 k-mesh, 17×17×17 k-mesh for the density of states, spin-polarised): 2.3 min on 4 vCPUs (Intel Xeon)."]}}